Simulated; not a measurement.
{"material": "amorphous SiO₂/largely crystalline HfO₂ with an oxide layer of 75% Ge and 25% Sr", "family": "dipole layers between amorphous silica and largely crystalline hafnia", "design": {"dopant": "Ge", "codopant": "Sr", "share": 25}, "added_cations_1e14_per_cm2": {"Ge": 5.44, "Sr": 1.81}, "method": "Learned potentials made this structure. NEP89 quenched the two films, and PET-MAD relaxed them, and then, with every mass set to 25 u, melted the middle of the stack at 5000 K, held it at 3200 K for 4.5 ps, cooled it to 1400 K in 9 ps and then to 100 K, and relaxed it. r²SCAN at 500 eV (PAW, Γ point, dipole correction) then relaxed it for up to 12 steps, towards 0.12 eV/Å. Atoms tagged 0 stayed where the potentials put them, and those tagged 2 moved as one body. The undoped stacks' and crystalline oxides' values were calculated beforehand in the DFT code, with the same PAW files. A threshold shift is the vacuum step of a blank, which is the same stack with a layer of HfO₂, less this stack's.", "check_against_measurements": "This method missed its check: for six elements, differences between mean shifts were 0.32 V off, where 0.25 was allowed and predicting no change gives 0.44. That supports a large change's direction, and not its size. The other quantities are unchecked. No measured shift was compared for Ge. Measured with Sr alone, in other stacks: the most negative of five caps of unknown dose (Kirsch et al., Applied Physics Letters, 2008), whose shifts were 0.25 to 0.6 V in size (Sivasubramani et al., VLSI Symposium 2007).", "limits": "There is no silicon channel, gate metal or fixed charge, and the layer was put at the interface by hand. The potentials have no explicit long-range electrostatics. PET-MAD's energies favour large dipoles more than r²SCAN's do, so it probably exaggerates differences between layers. The slab's free faces can set its gap. The melt's height is fixed by an assumed volume for each oxide, which the added thickness mostly repeats.", "note": "This is one small glass. Its step scatters from glass to glass by 0.6 to 1.2 V, depending on the layer, so only the mean of many is a prediction. A state's shares are as the DFT code divides it among the atoms, and another division would give other shares.", "zero_of_the_shifts": "The blank only adds HfO₂ to HfO₂, which should shift nothing, yet its vacuum step lies 0.26 ± 0.05 V from that of the stack with no layer, for an unknown cause. So the zero of these shifts is unsure by about that much, and those from the blank were mostly more negative than the measured ones.", "threshold_shift_of_all_cells_V": {"mean": -0.5, "standard_error": 0.07, "cells": 128, "mean_from_the_stack_with_no_layer": -0.235}, "r2SCAN": {"vacuum_step_hafnia_less_silica_eV": -0.769, "slab_gap_eV": 4.07, "highest_filled_state_shares": {"O": 0.96, "Si": 0.0, "Hf": 0.04, "Sr": 0.0, "Ge": 0.0}, "lowest_empty_state_shares": {"O": 0.61, "Si": 0.03, "Hf": 0.07, "Sr": 0.03, "Ge": 0.26}, "threshold_shift_V": -0.497, "largest_force_left_eV_per_angstrom": 0.084, "dopants": {"Ge": {"effective_coordination_number": 4.75, "oxygen_bond_angstrom": 1.812, "share_of_its_oxygens_on_Si": 0.16, "share_of_its_oxygens_on_Hf": 0.8}, "Sr": {"effective_coordination_number": 5.11, "oxygen_bond_angstrom": 2.555, "share_of_its_oxygens_on_Si": 0.22, "share_of_its_oxygens_on_Hf": 1.0}}, "Si_O_Si_bridges": 43, "oxygens_on_one_Si": 10, "O_O_bonds": 0}, "structure_from_the_learned_potentials": {"cell_angstrom": [10.5, 10.5, 29.0], "elements": "O O Si O O O O O O Si Si O Si Si Si O O O Si O O O Si O O O Si Si O O Si O O O Si O Si O O Si O O O O O Si O Si O Si Si O O Si Si Si O O O O O Si O O O O Si Si O O O O Hf O O Hf Hf O O Hf O O O Hf O O O O O O O O O Hf O O O Hf Hf O O Hf O Hf O O Hf O Hf O Hf O O O Hf O Hf Hf O O O O O Hf Hf O Hf Hf Hf Hf O O O O O O Hf O O O O Hf O O O O O Sr Ge Ge O Sr O O O O Ge Ge O Ge O O Ge O O O", "tags": "0111101110000010111110111110000101101110001000100110001101101110110101012112212111112221121122221122211112222121211112222211211211111122112222221111111111111111111111", "positions_angstrom": [[4.499, 5.243, 8.036], [1.965, 2.7, 9.773], [5.442, 4.419, 12.041], [7.428, 7.935, 13.159], [3.397, 8.579, 11.953], [5.368, 9.921, 7.865], [6.002, 5.763, 12.775], [8.196, 1.553, 11.266], [10.301, 5.817, 10.442], [0.792, 3.009, 8.686], [7.914, 2.068, 6.412], [8.447, 5.785, 8.545], [2.76, 0.124, 5.671], [0.438, 2.083, 5.901], [9.073, 6.624, 9.739], [2.792, 8.955, 5.258], [1.477, 4.239, 11.84], [9.629, 8.082, 9.226], [1.313, 5.657, 11.019], [7.835, 6.92, 10.752], [0.922, 9.022, 10.862], [0.823, 3.657, 5.516], [4.457, 8.567, 10.703], [6.042, 1.206, 9.861], [8.722, 9.253, 11.374], [6.573, 3.45, 11.398], [1.681, 2.665, 11.385], [3.788, 9.513, 8.059], [1.086, 4.467, 7.967], [6.609, 2.054, 5.406], [2.963, 7.455, 6.089], [4.629, 7.168, 9.914], [4.731, 3.863, 5.781], [4.635, 3.599, 13.165], [4.022, 5.716, 9.549], [4.02, 1.155, 5.253], [4.712, 3.278, 16.412], [1.515, 6.791, 12.162], [5.992, 8.9, 11.162], [8.201, 5.135, 7.088], [9.337, 1.757, 5.658], [6.716, 5.608, 6.519], [0.276, 1.894, 11.616], [8.079, 3.522, 7.116], [2.84, 0.066, 7.29], [6.01, 0.874, 8.281], [4.52, 4.746, 10.741], [5.057, 2.26, 5.939], [9.622, 5.495, 6.318], [9.602, 1.663, 10.513], [6.589, 1.826, 11.279], [3.342, 8.028, 7.566], [1.396, 0.926, 5.211], [5.08, 5.308, 6.506], [1.78, 8.393, 12.086], [6.534, 6.796, 13.919], [7.493, 1.018, 7.602], [9.902, 0.288, 9.685], [3.549, 2.929, 15.379], [1.676, 6.366, 6.106], [2.404, 5.814, 9.825], [7.446, 8.269, 11.582], [9.853, 2.899, 9.467], [4.261, 6.503, 5.708], [3.7, 9.582, 9.678], [2.714, 2.432, 19.589], [0.707, 5.04, 6.455], [9.933, 9.292, 10.275], [0.707, 1.94, 7.483], [2.737, 1.888, 12.31], [5.08, 1.998, 7.552], [5.717, 1.215, 12.514], [9.037, 4.728, 22.25], [5.53, 9.923, 20.123], [3.762, 0.475, 17.744], [3.786, 2.141, 23.355], [7.286, 2.142, 23.357], [6.128, 9.167, 17.182], [5.535, 6.09, 23.73], [10.262, 8.456, 19.305], [9.094, 9.117, 17.805], [7.344, 5.855, 17.856], [6.109, 4.726, 19.915], [7.702, 4.46, 16.153], [0.282, 8.864, 21.974], [9.038, 3.286, 23.779], [3.785, 8.864, 21.971], [2.045, 0.002, 20.222], [7.224, 0.617, 18.265], [3.789, 6.142, 21.772], [4.193, 3.689, 17.907], [9.923, 2.026, 16.193], [7.28, 8.862, 21.972], [9.03, 9.976, 22.257], [7.283, 6.144, 21.772], [9.031, 0.842, 23.73], [3.146, 5.737, 18.693], [10.146, 4.69, 18.432], [5.533, 9.98, 22.26], [7.29, 3.614, 21.964], [2.034, 3.283, 23.773], [0.857, 1.687, 19.952], [7.77, 3.3, 17.827], [4.146, 1.77, 13.674], [8.737, 4.744, 20.042], [0.286, 6.144, 21.77], [5.538, 4.73, 22.248], [5.534, 0.845, 23.736], [0.282, 7.387, 23.36], [9.036, 9.946, 20.123], [3.784, 7.388, 23.36], [4.441, 7.164, 17.074], [9.03, 8.532, 23.784], [5.537, 2.153, 19.783], [9.241, 0.751, 17.645], [5.102, 10.348, 15.269], [7.336, 2.813, 19.673], [0.284, 2.14, 23.354], [2.033, 6.088, 23.726], [3.788, 3.612, 21.962], [2.034, 0.841, 23.727], [0.282, 0.893, 21.771], [5.579, 4.671, 16.222], [7.12, 9.103, 19.207], [7.28, 7.388, 23.361], [1.193, 4.291, 19.896], [4.082, 0.846, 19.672], [2.033, 9.975, 22.255], [2.091, 10.374, 16.882], [5.265, 5.692, 18.12], [9.61, 4.944, 16.483], [9.43, 2.139, 19.338], [0.207, 6.587, 18.434], [7.578, 6.163, 14.979], [3.791, 0.893, 21.773], [2.033, 8.531, 23.783], [2.332, 7.114, 17.313], [2.145, 0.814, 14.89], [7.281, 0.894, 21.774], [0.286, 3.613, 21.96], [5.531, 8.535, 23.789], [2.037, 4.727, 22.248], [9.034, 6.09, 23.728], [5.536, 3.288, 23.775], [3.029, 8.772, 16.048], [1.317, 3.795, 17.495], [1.433, 6.369, 15.829], [1.161, 4.027, 15.167], [6.263, 0.414, 16.578], [2.557, 4.019, 18.734], [1.156, 9.042, 13.42], [9.624, 7.457, 15.883], [5.837, 2.123, 16.327], [6.047, 7.284, 19.406], [8.526, 7.508, 19.812], [0.716, 0.766, 18.171], [7.422, 6.097, 19.803], [8.815, 1.677, 14.871], [7.918, 0.43, 15.807], [4.82, 8.605, 15.935], [8.015, 3.163, 14.564], [0.226, 9.791, 15.882], [0.705, 10.454, 14.333], [9.797, 0.815, 13.696], [5.285, 7.567, 14.601], [1.489, 8.755, 18.145]]}, "structure_after_r2SCAN": {"cell_angstrom": [10.5, 10.5, 29.0], "elements": "O O Si O O O O O O Si Si O Si Si Si O O O Si O O O Si O O O Si Si O O Si O O O Si O Si O O Si O O O O O Si O Si O Si Si O O Si Si Si O O O O O Si O O O O Si Si O O O O Hf O O Hf Hf O O Hf O O O Hf O O O O O O O O O Hf O O O Hf Hf O O Hf O Hf O O Hf O Hf O Hf O O O Hf O Hf Hf O O O O O Hf Hf O Hf Hf Hf Hf O O O O O O Hf O O O O Hf O O O O O Sr Ge Ge O Sr O O O O Ge Ge O Ge O O Ge O O O", "tags": "0111101110000010111110111110000101101110001000100110001101101110110101012112212111112221121122221122211112222121211112222211211211111122112222221111111111111111111111", "positions_angstrom": [[4.499, 5.243, 8.036], [2.001, 2.688, 9.725], [5.51, 4.36, 11.992], [7.502, 7.894, 13.129], [3.425, 8.551, 11.954], [5.368, 9.921, 7.865], [6.142, 5.678, 12.69], [8.256, 1.507, 11.247], [10.329, 5.769, 10.427], [0.792, 3.009, 8.686], [7.914, 2.068, 6.412], [8.447, 5.785, 8.545], [2.76, 0.124, 5.671], [0.438, 2.083, 5.901], [9.115, 6.604, 9.731], [2.792, 8.955, 5.258], [1.526, 4.192, 11.81], [9.698, 8.047, 9.214], [1.342, 5.61, 10.998], [7.88, 6.911, 10.735], [0.958, 8.993, 10.875], [0.823, 3.657, 5.516], [4.483, 8.546, 10.701], [6.064, 1.157, 9.86], [8.749, 9.244, 11.329], [6.619, 3.394, 11.318], [1.755, 2.627, 11.34], [3.788, 9.513, 8.059], [1.086, 4.467, 7.967], [6.609, 2.054, 5.406], [2.963, 7.455, 6.089], [4.645, 7.15, 9.91], [4.731, 3.863, 5.781], [4.715, 3.538, 13.12], [4.045, 5.696, 9.553], [4.02, 1.155, 5.253], [4.849, 3.141, 16.305], [1.552, 6.735, 12.141], [6.02, 8.871, 11.153], [8.201, 5.135, 7.088], [9.337, 1.757, 5.658], [6.716, 5.608, 6.519], [0.357, 1.85, 11.576], [8.079, 3.522, 7.116], [2.84, 0.066, 7.29], [6.01, 0.874, 8.281], [4.558, 4.714, 10.723], [5.057, 2.26, 5.939], [9.622, 5.495, 6.318], [9.66, 1.623, 10.5], [6.653, 1.775, 11.257], [3.342, 8.028, 7.566], [1.396, 0.926, 5.211], [5.08, 5.308, 6.506], [1.813, 8.334, 12.083], [6.663, 6.689, 13.852], [7.493, 1.018, 7.602], [9.966, 0.258, 9.658], [3.63, 2.836, 15.312], [1.676, 6.366, 6.106], [2.428, 5.781, 9.807], [7.484, 8.256, 11.562], [9.868, 2.886, 9.477], [4.261, 6.503, 5.708], [3.714, 9.564, 9.681], [2.841, 2.213, 19.463], [0.707, 5.04, 6.455], [9.981, 9.264, 10.258], [0.707, 1.94, 7.483], [2.833, 1.855, 12.236], [5.08, 1.998, 7.552], [5.816, 1.154, 12.502], [9.177, 4.519, 22.094], [5.683, 9.731, 19.963], [3.917, 0.306, 17.595], [3.925, 1.932, 23.199], [7.425, 1.933, 23.201], [6.284, 9.005, 17.053], [5.674, 5.881, 23.574], [10.429, 8.291, 19.192], [9.227, 8.912, 17.683], [7.494, 5.708, 17.73], [6.257, 4.551, 19.781], [7.844, 4.344, 16.068], [0.421, 8.655, 21.818], [9.178, 3.077, 23.623], [3.925, 8.655, 21.814], [2.152, -0.232, 20.056], [7.406, 0.46, 18.096], [3.929, 5.933, 21.615], [4.371, 3.491, 17.82], [9.996, 1.937, 16.008], [7.419, 8.654, 21.816], [9.17, 9.767, 22.101], [7.423, 5.935, 21.615], [9.17, 0.633, 23.573], [3.31, 5.55, 18.554], [10.369, 4.547, 18.366], [5.673, 9.771, 22.104], [7.43, 3.404, 21.807], [2.174, 3.074, 23.617], [0.977, 1.473, 19.795], [7.736, 3.122, 17.653], [4.227, 1.702, 13.623], [8.887, 4.546, 19.884], [0.425, 5.935, 21.614], [5.678, 4.521, 22.092], [5.674, 0.636, 23.58], [0.422, 7.178, 23.204], [9.187, 9.768, 19.983], [3.924, 7.179, 23.204], [4.571, 7.038, 17.006], [9.169, 8.323, 23.628], [5.673, 1.949, 19.649], [9.427, 0.539, 17.401], [5.215, 10.16, 15.154], [7.473, 2.608, 19.494], [0.423, 1.932, 23.197], [2.173, 5.879, 23.57], [3.927, 3.403, 21.805], [2.173, 0.632, 23.57], [0.421, 0.684, 21.614], [5.703, 4.536, 16.111], [7.29, 8.917, 19.054], [7.42, 7.179, 23.205], [1.413, 4.166, 19.816], [4.237, 0.644, 19.535], [2.173, 9.766, 22.098], [2.252, 10.213, 16.747], [5.398, 5.543, 18.014], [9.757, 4.791, 16.441], [9.585, 1.997, 19.121], [0.45, 6.434, 18.35], [7.738, 6.056, 14.876], [3.931, 0.684, 21.616], [2.173, 8.322, 23.626], [2.46, 6.945, 17.208], [2.234, 0.694, 14.769], [7.421, 0.685, 21.617], [0.425, 3.404, 21.803], [5.67, 8.326, 23.632], [2.177, 4.518, 22.092], [9.174, 5.881, 23.572], [5.676, 3.079, 23.618], [3.138, 8.597, 15.914], [1.481, 3.605, 17.416], [1.568, 6.195, 15.728], [1.267, 3.866, 15.091], [6.391, 0.254, 16.44], [2.745, 3.822, 18.639], [1.165, 8.921, 13.435], [9.786, 7.319, 15.761], [5.908, 1.941, 16.094], [6.214, 7.117, 19.287], [8.707, 7.314, 19.682], [0.871, 0.619, 17.995], [7.581, 5.914, 19.66], [8.856, 1.585, 14.706], [8.017, 0.283, 15.616], [4.94, 8.448, 15.842], [8.073, 3.076, 14.412], [0.251, 9.777, 15.823], [0.742, 10.396, 14.258], [9.846, 0.692, 13.554], [5.379, 7.376, 14.531], [1.593, 8.615, 17.956]]}, "run_times": ["melt and quench of 2 cells with the learned potential PET-MAD, 64 runs (166 atoms): 2,012 to 7,295 s each on 4 vCPUs (AMD EPYC, Intel Xeon).", "r²SCAN relaxation, 128 runs (166 atoms): 103 to 1,021 s each on 16 vCPUs (AMD EPYC, Intel Xeon).", "HSE06 single point, 4 runs (166 atoms): 735 to 802 s each on 16 vCPUs (AMD EPYC, Intel Xeon)."]}